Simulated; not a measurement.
{"formula": "CsCo2Cl6", "space_group": "C2/m", "property": "electric field gradients and quadrupole couplings", "method": {"name": "r²SCAN+U+rVV10 (U = 2.3 eV on Co)", "program": "dft", "known_error": "In our tests on 74 crystals, none a known magnet or with a U, 83 quadrupole couplings lay typically 10% from the measured ones, but small ones can be far off, and in four salts with nearly degenerate d orbitals Fe's Mössbauer splittings were mostly 1.6 to 3 times too large."}, "notes": ["The gradients are for atoms at rest. Vzz is the tensor's principal value of largest size. A coupling is the size of eQVzz/h, for the isotope's tabulated quadrupole moment Q (Stone, IAEA, INDC(NDS)-0833, 2021). A site's number counts its element's sites in the structure's order.", "The gradients are those of the magnetic state, whose order, uneven filling of the orbitals or slight distortion can give a site a gradient or an asymmetry that the structure's symmetry forbids. Where it makes a site's atoms differ, the largest is given. An NQR line leaves out the hyperfine field of that order, which would split it.", "The remaining notes are on the crystal's structure and ground state.", "In our tests on five chlorides and bromides, the gap in r²SCAN with a U was up to 1.5 eV too narrow.", "r²SCAN+U+rVV10 can choose the wrong magnetic order, or give one to a crystal that really has none."], "caution": "Some of these results are doubtful; see the notes after them.", "values": {"sites": {"Cs": {"Vzz_1e21_V_per_m2": -4.16, "asymmetry": 0.89, "isotope": "133Cs", "quadrupole_coupling_size_MHz": 0.345, "highest_NQR_line_MHz": 0.068}, "Co": {"Vzz_1e21_V_per_m2": 9.07, "asymmetry": 0.05, "isotope": "59Co", "quadrupole_coupling_size_MHz": 92.1, "highest_NQR_line_MHz": 19.7}, "Cl1": {"Vzz_1e21_V_per_m2": 17.5, "asymmetry": 0.88, "Vzz_axis": "towards a neighbouring Cl", "isotope": "35Cl", "quadrupole_coupling_size_MHz": 34.5, "highest_NQR_line_MHz": 19.4}, "Cl2": {"Vzz_1e21_V_per_m2": -7.99, "asymmetry": 0.29, "Vzz_axis": "at 88° to its shortest bond (to Co)", "isotope": "35Cl", "quadrupole_coupling_size_MHz": 15.8, "highest_NQR_line_MHz": 8.0}}}, "structure": {"cell": {"a": 6.855, "b": 10.008, "c": 7.114, "beta": 106.85}, "sites": [["Cs", "2a", 0, 0, 0], ["Co", "4f", 0.25, 0.25, 0.5], ["Cl", "4i", 0.1982, 0, 0.5306], ["Cl", "8j", 0.0742, 0.284, 0.7425]], "relaxed_in": "r²SCAN+U+rVV10 (U = 2.3 eV on Co)", "starting_structure": "a calculated one from the Alexandria database"}, "ground_state": {"method": "r²SCAN+U+rVV10", "program": "dft", "energy_above_hull_meV_per_atom": 87, "magnetic_order": "antiferromagnetic", "kind_of_order_is_decided_in_this_method": false}, "notes_on_the_results": {"notes": ["By Löwdin's projections, Cl1's p orbital along the axis of Vzz holds 1.54 electrons, and the two across it 1.88 each on average; Cl2's p orbital along the axis of Vzz holds 1.92 electrons, and the two across it 1.82 each on average. These counts move charge from anions to cations, so they compare only between sites with like neighbours, and to about 0.03 electron. In our tests such counts followed large changes of a gradient, but not always those of about 10%.", "Where the asymmetry is near 1, Vzz's sign and axis say little.", "The remaining notes are on the crystal's structure and ground state.", "The crystal's relaxation moved far from the starting structure.", "The crystal's relaxation began in space group C2/c with 18 atoms in the primitive cell, and ended within 0.03 Å of the higher symmetry of space group C2/m.", "The magnetic order is undecided, since the lowest states are too close to rank with confidence.", "The gap depends on the order: in r²SCAN+U+rVV10 and on the same k-points, another state, with a net moment of 1.0 μB per formula unit, has a gap that is 0.06 eV narrower.", "The electrons with a U may settle in several states, and this is the lowest that a search found in this cell."]}, "run_times": {"this_property": ["r²SCAN+U+rVV10 single point with electric field gradients (36 atoms, 48 k-points, spin-polarised): 1.7 min on 16 vCPUs (AMD EPYC).", "r²SCAN+U+rVV10 single point (36 atoms, 48 k-points, spin-polarised): 3.5 min on 16 vCPUs (Intel Xeon).", "Together these used 83 vCPU-minutes."]}}